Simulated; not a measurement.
{"formula": "TiCoSb", "space_group": "F-43m", "property": "relaxed structure and ground state", "method": {"name": "vdW-DF-cx", "program": "VASP 6.6.1", "in_general": "The crystal is relaxed with density functional theory in VASP, a plane-wave PAW code, using vdW-DF-cx, a nonlocal van der Waals functional, with spin. DFT starts from a learned potential's guess (PET-MAD or PET-OMat) where that lies near the starting structure, and from the starting structure too where the guess goes far. A few collinear magnetic orders are tried wherever a moment survives, and the relaxation keeps the starting symmetry unless such an order lowers it. All this is at 0 K, for perfectly ordered crystals, without zero-point energy, spin–orbit coupling or a Hubbard U. VASP gives the energies, forces and stresses, and our own optimiser moves the atoms and the cell, with the stress corrected for the finite cutoff."}, "values": {"volume_Å3_per_atom": 16.51, "density_g_per_cm3": 7.66, "formation_energy_eV_per_atom": -0.684, "band_gap_eV": 1.09, "least_direct_gap_eV": 1.79, "magnetic_order": "none"}, "structure": {"cell": {"a": 5.829}, "sites": [["Ti", "4a", 0, 0, 0], ["Co", "4c", 0.25, 0.25, 0.25], ["Sb", "4b", 0.5, 0.5, 0.5]], "relaxed_in": "vdW-DF-cx", "starting_structure": "a calculated one from the Materials Project", "before_relaxation": {"space_group": "F-43m", "cell": {"a": 5.857}, "sites": [["Ti", "4a", 0, 0, 0], ["Co", "4c", 0.25, 0.25, 0.25], ["Sb", "4b", 0.5, 0.5, 0.5]]}}, "notes_on_the_results": {"notes": ["Relaxed TiCoSb: space group F-43m, 3 atoms in the primitive cell, 16.51 Å³ per atom, 7.66 g/cm³", "Neighbours: Ti has 4 Co at 2.52 Å and 6 Sb at 2.91 Å. Co has 4 Sb at 2.52 Å and 4 Ti at 2.52 Å. Sb has 4 Co at 2.52 Å and 6 Ti at 2.91 Å.", "Formation energy: −0.684 eV per atom, from ω-Ti (space group P6/mmm; vdW-DF-cx puts this form 14 meV per atom lower than hcp Ti), ferromagnetic hcp Co (space group P6_3/mmc) and rhombohedral Sb (space group R-3m).", "Magnetism: no moments survive from a start with parallel spins.", "Band gap (vdW-DF-cx): 1.09 eV, indirect, from Γ to X. The least direct gap is 1.79 eV, at a point near k = (0.21, 0.21, 0). Here k is in the reciprocal axes of the conventional cell."]}, "run_times": {"this_calculation": ["VASP, vdW-DF-cx single point, 2 runs (3 atoms): 19 s (7×7×7 k-mesh) and 29 s (5×5×5 k-mesh, spin-polarised, light settings) on 16 vCPUs.", "The learned potential PET-OMat, finite-difference Hessian to precondition DFT's relaxation (3 atoms): 8 s on 4 vCPUs (AMD EPYC).", "VASP, vdW-DF-cx relaxation (3 atoms, 5×5×5 k-mesh, 3 steps): 34 s on 16 vCPUs (Intel Xeon).", "VASP, vdW-DF-cx single point with band energies (3 atoms, 6×6×6 k-mesh, bands at 92 k-points): 44 s on 16 vCPUs (Intel Xeon).", "Together these used 34 vCPU-minutes."]}}